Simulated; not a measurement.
{"formula": "Hg2CdS3", "space_group": "Cc", "property": "Bader charges", "method": {"name": "r²SCAN+rVV10, with Bader's analysis of the density", "program": "our DFT code", "known_error": "In our tests on over 100 crystals, our DFT code's and VASP's mean charges of an element differed by 0.01 e in the median, and by about 0.3 e at most, in perchlorates, where our DFT code's match a calculation with all the electrons."}, "notes": ["Sites are numbered by element in the order of the structure's list, and are given only where an element's atoms differ by 0.05 e or more.", "A Bader charge is not an oxidation state: in a salt it's usually smaller, and in an alloy it also counts how the atoms share the space.", "Our own script averages the atoms' charges, and gives any maximum of the density on a bond between two like atoms of a non-metal or metalloid to those atoms.", "The values leave out spin–orbit coupling.", "The remaining notes are on the crystal's structure and ground state.", "The ground state's two gaps alone don't show whether spin–orbit coupling has inverted the bands."], "caution": "The crystal's structure or ground state is in some doubt; see the notes after the results.", "structure": {"cell": {"a": 7.199, "b": 12.47, "c": 7.207, "beta": 109.51}, "sites": [["Hg", "4a", 0.0004, 0.0829, 0.0005], ["Hg", "4a", -0.0001, 0.2512, 0.4999], ["Cd", "4a", 0.0006, 0.4166, 0.0011], ["S", "4a", 0.1238, 0.2509, 0.8758], ["S", "4a", 0.1239, 0.4184, 0.3735], ["S", "4a", 0.1274, 0.084, 0.3764]], "relaxed_in": "r²SCAN+rVV10", "starting_structure": "a calculated one from the Alexandria database"}, "values": {"mean_charges_e": {"Hg": 0.59, "Cd": 0.93, "S": -0.71}, "charges_of_unlike_sites_e": {"S1": -0.68, "S2": -0.76, "S3": -0.68}, "mean_basin_volumes_Å3": {"Hg": 25.1, "Cd": 20.5, "S": 27.2}}, "ground_state": {"method": "r²SCAN+rVV10", "program": "our DFT code", "energy_above_hull_meV_per_atom": 32, "magnetic_order": "none"}, "notes_on_the_results": {"notes": ["The remaining notes are on the crystal's structure and ground state.", "In r²SCAN+rVV10, a gap as narrow as this crystal's is often half the real one, or less."]}, "run_times": {"this_property": ["Our DFT code, r²SCAN+rVV10 single point with Bader charges (12 atoms, 135 k-points): 18 s on 16 vCPUs (Intel Xeon)."]}}